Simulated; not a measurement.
{"formula": "Ca2Ir2Sb", "space_group": "C2/c", "property": "Bader charges", "method": {"name": "r²SCAN, with Bader's analysis of the density", "program": "our DFT code", "known_error": "In our tests on over 100 crystals, our DFT code's and VASP's mean charges of an element differed by 0.01 e in the median, and by about 0.3 e at most, in perchlorates, where our DFT code's match a calculation with all the electrons."}, "notes": ["A Bader charge is not an oxidation state: in a salt it's usually smaller, and in an alloy it also counts how the atoms share the space.", "Our own script averages the atoms' charges, and gives any maximum of the density on a bond between two like atoms of a non-metal or metalloid to those atoms.", "Electrons between the atoms, as in an electride, count as an atom's unless the density has a maximum there.", "The values leave out spin–orbit coupling."], "structure": {"cell": {"a": 9.922, "b": 5.708, "c": 7.969, "beta": 102.36}, "sites": [["Ca", "8f", 0.1472, 0.1429, 0.1474], ["Ir", "8f", 0.14, 0.3603, 0.4987], ["Sb", "4e", 0, 0.6273, 0.25]], "relaxed_in": "r²SCAN", "starting_structure": "a calculated one from the Alexandria database"}, "values": {"mean_charges_e": {"Ca": 1.38, "Ir": -1.33, "Sb": -0.12}, "mean_basin_volumes_Å3": {"Ca": 13.7, "Ir": 28.1, "Sb": 26.7}}, "ground_state": {"method": "r²SCAN", "program": "our DFT code", "energy_above_hull_meV_per_atom": 77, "magnetic_order": "none"}, "run_times": {"this_property": ["Our DFT code, r²SCAN single point with Bader charges (10 atoms, 405 k-points): 13 s on 16 vCPUs (AMD EPYC)."]}}